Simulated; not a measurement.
{"formula": "Sc5Rh4Si10", "space_group": "P4/mbm", "property": "electron–phonon coupling and superconductivity", "method": {"name": "Harmonic phonons and their coupling to the electrons by linear response in PBEsol, without spin–orbit coupling, and then the isotropic Eliashberg equations, with an assumed μ* of 0.13, the conventional value (arXiv:cond-mat/9604124), which we take at the phonons' root mean square energy", "program": "dft", "known_error": "In our tests on 33 superconductors, which were without spin–orbit coupling, it missed the measured transition temperatures by a factor of about two on average, and 19 values of λ that are inferred from experiment by a factor of 1.4."}, "notes": ["The mesh of phonons stands for a supercell 12 Å wide. The electrons' smearing of 0.4 eV, with which the phonons were calculated, can hide a weak charge-density wave. For the sums over the Fermi surface, the phonons and their coupling were interpolated onto a much denser mesh.", "Our own script gets the gap at 0 K, which is Δ and not 2Δ, from the isotropic transition by Mitrović's fit, the coherence length from that gap, and the penetration depth from λ and the plasma energy, as means over directions for a crystal without defects.", "It's in PBEsol since the DFT code's linear response in r²SCAN, as we've set it up, could have outlasted the time that we give a run."], "structure": {"cell": {"a": 12.341, "c": 4.044}, "sites": [["Sc", "2a", 0, 0, 0], ["Sc", "4h", 0.1137, 0.6137, 0.5], ["Sc", "4h", 0.3256, 0.8256, 0.5], ["Rh", "8i", 0.0205, 0.2458, 0], ["Si", "4g", 0.4341, 0.9341, 0], ["Si", "8i", 0.1637, 0.7992, 0], ["Si", "8j", 0.0039, 0.1537, 0.5]], "relaxed_in": "r²SCAN", "starting_structure": "a calculated one from the Materials Project"}, "values": {"electron_phonon_coupling_lambda": 0.79, "lambda_by_the_element_that_moves": {"Sc": 0.2, "Rh": 0.17, "Si": 0.42}, "three_lowest_branches_share_of_lambda_percent": 23, "most_strongly_coupled_share_of_the_zone_that_gives_half_of_lambda_percent": 43, "superconducting_temperature_K": 5.7, "superconducting_temperature_at_other_mu_star_K": {"0.10": 7.4, "0.16": 4.3}, "superconducting_temperature_anisotropic_K": 6.7, "superconducting_temperature_by_mcmillans_formula_K": 6.2, "superconducting_temperature_by_allen_and_dynes_formula_K": 6.5, "superconducting_gap_meV": 0.91, "gap_spread_percent": 77, "london_penetration_depth_nm": 89, "coherence_length_nm": 47, "sommerfeld_coefficient_with_phonon_enhancement_mJ_per_K2_per_mol_of_formula_units": 33, "states_of_both_spins_at_fermi_level_per_eV_per_atom": 0.41, "plasma_energy_eV": 3.0, "root_mean_square_fermi_speed_1e6_m_per_s": 0.36, "coupling_weighted_logarithmic_mean_phonon_energy_meV": 14, "coupling_weighted_root_mean_square_phonon_energy_meV": 19, "lambda_times_mean_square_phonon_energy_meV2": 290, "phonon_energy_below_which_half_of_lambda_lies_meV": 15, "highest_phonon_energy_meV": 62}, "measured": ["Measured: superconducting temperature 8.54 K."], "ground_state": {"method": "r²SCAN", "program": "dft", "energy_above_hull_meV_per_atom": 32, "magnetic_order": "none"}, "notes_on_the_results": {"notes": ["The values aren't for the structure given, but for the one to which it relaxes again in PBEsol, where its volume is 1.8% smaller.", "The anisotropic transition temperature is from equations that let the gap vary over the Fermi surface, and follow the density of states away from the Fermi level. At a quarter of that temperature, the middle 90% of the states at the Fermi level have gaps of 0.66 to 1.42 meV, a spread of 77% of their mean.", "With an eighth of the points on the mesh for the Fermi surface, λ comes out 3% higher, and the transition 0.4 K higher. The density of states on the mesh for the Fermi surface is 6% above the converged one, so λ is probably about as much too high. The figure that is given for the states at the Fermi level is the converged one, and not the mesh's. The phonons' own mesh wasn't refined. The phonons were calculated directly at none of the wavevectors that would double the primitive cell, so an instability there could be missed."]}, "run_times": {"this_property": ["PBEsol single point (38 atoms, 16 k-points): 22 s on 4 vCPUs (Intel Xeon).", "PBEsol single point (38 atoms, 144 k-points): 19 s on 16 vCPUs (Intel Xeon).", "PBEsol relaxation (38 atoms, 81 k-points, 6 steps): 25 s on 16 vCPUs (Intel Xeon).", "PBEsol DFPT electron–phonon coupling with its ground state, Boltzmann resistivity and Eliashberg equations (38 atoms, 81 k-points, 3-point q-mesh, 1,536-point fine k- and q-mesh): 31 min on 60 vCPUs (AMD EPYC).", "Together these used 31 vCPU-hours."]}}